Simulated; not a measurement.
{"formula": "Mg2Ni3Si", "space_group": "R-3m", "property": "barrier to an atom's migration", "of": {"atom": "Ni", "mechanism": "interstitial", "path": "the easiest that leads in all three directions"}, "method": {"name": "r²SCAN in a supercell, on paths from nudged elastic bands in the learned potential PET-MAD", "program": "The DFT code, with UPET 0.3.1 and ASE 3.30 for the paths", "known_error": ""}, "notes": ["The barrier is the least energy, above the lowest form of one isolated interstitial, at which the hops that were found join into one network in three directions. The energy to make the interstitial, its binding to other defects, and zero-point motion are left out.", "The supercell has 48 atoms and repeats every 9.3 Å, with the crystal's lattice held. The interstitial is neutral, since the crystal is a metal.", "The search follows a limited number of forms and hops, and can miss a lower path.", "Fixed settings of the search for hops, unless a run says otherwise: BFGS relaxes the defect's forms to 0.015 eV/Å or for 150 steps, whichever comes first. Each hop is first relaxed halfway along, in up to 5 of the roomiest ways past the atoms in between. Only hops that may bear on a barrier, and a few more, get a band, by one of those ways. Another way gets one only if its middle lies below that band's top, so a lower way can be missed. A band starts with 5 to 9 images between its ends, and has springs of 1 eV/Å² and the improved tangent. FIRE moves it to 0.3 eV/Å or for 25 steps, and then, with its top image climbing and looser limits for the others, to 0.04 eV/Å or for 80 steps. A band that passes a resting place is split there. A top image that hasn't settled is then moved on its own, by BFGS. A hop is given up if its ends relax to other places, if over 0.12 eV/Å is left on its top image, or if an atom jumps over 2.2 Å between images. In a larger cell BFGS relaxes each form and saddle to 0.01 eV/Å or for 110 steps, with a saddle kept from moving along its unstable mode, or along its band if none is found. It counts as lost there if its fastest atom's distance to one of its 4 nearest neighbours changes by over 0.3 Å. Any band still running 120 minutes into the search is stopped, and so is any relaxation at 180 minutes.", "Fixed settings of the denser bands in PET-MAD: up to 12 hops that still have no saddle, and may decide the easiest path or the barrier that was asked for, get such bands from two starts, and keep the lower. Those have 7 to 35 images between their ends, whatever number the run has set, and springs of 5 eV/Å². FIRE moves them whole for up to 250 steps, and only then do their top images climb, by BFGS. They are given up 220 minutes into the search, and in this potential the search's other two limits on time are 180 minutes longer than usual.", "Fixed settings of DFT's correction of a hop: it takes up to 10 quasi-Newton steps, which start from the potential's force constants and move no atom over 0.2 Å. They end once the next is predicted to change the energy by under 0.02 eV, or 0.06 after the last that is allowed, and that change is added. A saddle whose first forces reach 0.15 eV/Å (rms) is also tested by a step off it, if any step is left."], "caution": "Some of these results are doubtful; see the notes after them.", "values": {"barrier_in_all_three_directions_eV": 0.63, "hops_calculated_in_DFT": [{"between": "two like interstitial sites", "atoms_move_by_Å": [2.52, 2.16], "saddle_above_the_lowest_form_eV": 0.63}], "neighbours_of_the_atom_that_moves_farthest": {"at_the_limiting_saddle": "2 Ni at 2.09 to 2.40 Å and 1 Si at 2.09 Å", "nearest_other_atom_there": "Mg at 2.28 Å"}, "by_the_learned_potential_alone": {"barrier_in_all_three_directions_without_size_correction_eV": null, "energies_along_the_limiting_hop_without_size_correction_eV": [0.0, 0.05, 0.3, 0.67, 0.54, 0.21, 0.0], "limiting_hop_bows_by_Å": 0.5}}, "structure": {"cell": {"a": 4.949, "c": 10.97}, "sites": [["Mg", "6c", 0, 0, 0.3746], ["Ni", "9d", 0.5, 0, 0.5], ["Si", "3a", 0, 0, 0]], "relaxed_in": "r²SCAN", "starting_structure": "a calculated one from the Materials Project"}, "ground_state": {"method": "r²SCAN", "program": "dft", "energy_above_hull_meV_per_atom": 0, "magnetic_order": "none"}, "notes_on_the_results": {"notes": ["The potential's own figures, the hops' lengths and the neighbours at the saddle come from structures that the learned potential PET-MAD relaxed and DFT didn't. The potential was trained on r²SCAN.", "As the potential relaxes it in this supercell, without DFT, the interstitial is at (0.00, 0.43, 0.00), with 2 Mg at 2.16 Å, 1 Si at 2.20 Å and 4 Ni at 2.32 to 2.47 Å.", "For the interstitial and the saddle, DFT's energy is that of a structure which the potential relaxed and DFT didn't, since DFT's forces on it were already small. The path also needs 1 other kind of hop, with a lower saddle, which this calculation left to the potential. As the potential relaxes it, the interstitial has equivalent places 0.7 Å apart, which the search counts as one. No saddle was sought for the step between them, so if the path needs that step, the barrier may be higher.", "The barrier isn't corrected for the strain between the defect and its periodic copies, which is often worth 0.1 eV. The potential's correction, from a cell of 288 atoms (15.7 Å), wasn't applied, since its energies shift there against each other by up to 0.23 eV, which is more than strain would explain, so the cell's size may matter more than usual. With the larger cell's energies, the potential's own barrier would go from 0.67 to 0.45 eV. No elastic band was run there, and its forms and saddles were only relaxed again, so one of them may have turned into another.", "On the potential's interstitial and saddle, r²SCAN found forces of 0.05 eV/Å (rms), for which the change from relaxing, under 0.02 eV, was only estimated.", "Of 9 candidate hops, the potential has a finished band for 8. The search dropped 1 of the 9 beforehand, for lying over about 5 eV halfway or for sliding to another resting place. With no correction for the cell's size, it has the limiting hop's top at 0.67 eV. The lowest hops that this calculation left to the potential are one of 2.55 Å in the ab plane, with its top at 0.32 eV; one in which 2 atoms move together, by 3.15 and 2.15 Å, at 0.92 eV.", "The easiest path, which crosses the crystal in the ab plane, takes 0.31 eV with a size correction, by a calculation that rests partly on structures which only the potential relaxed.", "The potential's own barrier has no value, since the top of a hop that may decide the barrier changes from 0.67 to 0.45 eV between supercells of 48 and 288 atoms. Taken as they stand, its energies give 0.67 eV in this supercell.", "In the supercell the potential has 0.32 eV for the saddle that limits its own easiest path, and on the same structures, with no atom moved, a second potential, PET-OMat, has 0.29 eV."]}, "run_times": {"this_property": ["The learned potential PET-MAD, relaxations and nudged elastic bands for an interstitial's hops, then single points of the smaller cell in PET-OMat (49 atoms, at least 8 paths, minima and saddles relaxed again with 289 atoms): 34 min on 16 vCPUs (AMD EPYC).", "The learned potential PET-MAD, finite-difference Hessian to precondition DFT's steps, 2 runs (49 atoms): 37 to 41 s each on 4 vCPUs (AMD EPYC).", "r²SCAN single point (49 atoms, 108 k-points): 1.9 min on 16 vCPUs (AMD EPYC).", "r²SCAN single point (49 atoms, 108 k-points): 1.8 min on 16 vCPUs (AMD EPYC).", "Together these used 10 vCPU-hours."]}}